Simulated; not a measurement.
{"formula": "NiPdTe3", "space_group": "Cmc2_1", "property": "optical response and colour of a metal", "method": {"name": "r²SCAN", "program": "dft", "known_error": "In our tests on 21 metals, its reflectance near 633 nm missed the measured one by 4 percentage points in the median, but by 19 to 28 in copper, TiN and AuAl₂, and in an earlier test by 38 in VN."}, "notes": ["The spectrum is that of independent particles, without local fields or spin–orbit coupling. The free electrons' damping isn't calculated, but taken as 0.1 eV. The transitions between bands are smeared by 0.1 eV, and their lifetimes, which would smooth peaks and dips, are left out.", "A reflectance is a flat surface's at normal incidence, and the colour is that of its mirror reflection in daylight. They and ε are means over polarisations. The film is free-standing and has that mean ε, and the sunlight is AM1.5G. The sphere is far smaller than the wavelength, and a value for a range is a mean over photon energy.", "The lowest plasmon is taken as the first energy at which ε₁ rises through zero with an ε₂ under 2, or under 5 if that zero is sharp. The strongest peak of energy loss can lie far higher. Over 8 eV ε₁ often grazes zero, so the plasmon can be many eV wide, and another zero could have counted. Its energy hasn't been tested against measurement."], "values": {"unscreened_plasma_energy_of_free_electrons_eV": 3.39, "least_unscreened_plasma_energy_over_polarisations_eV": 2.75, "polarisation_of_plasmon_and_onset": "along a", "lowest_plasmon_eV": 17.65, "interband_onset_eV": null, "reflectance_percent": {"450 nm": 54, "550 nm": 59, "633 nm": 64, "650 nm": 64}, "permittivity_at_633_nm": {"ε1": -9.5, "ε2": 19}, "interband_ε2": {"0.5 eV": 108, "0.75 eV": 73, "1 eV": 40, "1.25 eV": 27, "1.5 eV": 24, "2 eV": 18, "3 eV": 9.6, "5 eV": 5.3}, "plasmonic_quality_−ε1/ε2_at_633_nm": 0.5, "colour_CIELAB": {"L*": 82, "a*": 2, "b*": 6, "C*": 6}, "sunlight_absorbed_by_an_opaque_piece_percent": 35, "daylight_through_a_10_nm_film_percent": 28, "width_of_hyperbolic_range_eV": 0.0, "absorption_of_a_small_sphere_in_water_um2_per_um3": {"400 to 700 nm": 21, "700 to 1350 nm": 4.9}, "mean_interband_ε2_from_800_to_2500_nm": 49}, "structure": {"cell": {"a": 3.958, "b": 20.656, "c": 5.528}, "sites": [["Ni", "4a", 0, 0.1743, 0], ["Pd", "4a", 0, 0.4843, 0.0062], ["Te", "4a", 0, 0.0589, 0.8009], ["Te", "4a", 0, 0.2866, 0.2195], ["Te", "4a", 0, 0.3696, 0.7663]], "relaxed_in": "r²SCAN", "starting_structure": "a calculated one from the Alexandria database"}, "ground_state": {"method": "r²SCAN", "program": "dft", "energy_above_hull_meV_per_atom": 46, "magnetic_order": "none"}, "notes_on_the_results": {"notes": ["The free electrons' plasma energy is 3.39 eV (4.0 along a, 2.8 along b and 3.3 along c). The plasmon is given for light polarised along a, where the crystal conducts best. That polarisation's ε₁ first rises through zero at 3.78 eV, but with an ε₂ of 6.5 that is too damped to count as a plasmon. The lowest zero that is sharp, or has little loss, is the plasmon at 17.65 eV.", "For light polarised along a, the ε₂ of the transitions between bands is already over 1 at 0.3 eV, the lowest energy that is looked at, so no onset is given. A clear window, in which it stays under 1 just above the plasmon, is looked for only where the plasmon lies under 5 eV.", "At 633 nm, depending on the polarisation, it reflects 61% along a, 65% along b and 66% along c, a contrast of 6 points by the unrounded values.", "The absorption of a small sphere of it in water has no strong, clear peak between 0.5 and 5 eV, but rises to 77 μm² per μm³ by 5 eV. The sphere's plasmon needs ε₁ near −3.5 and a small ε₂.", "From 4.53 eV to 5.95 eV, ε₁ is negative for one polarisation and positive for another, and that is the widest of several such stretches. But to count as hyperbolic it has to be larger in size than ε₂ in both, and no such range is 0.05 eV wide. Within that stretch it comes nearest at 5.20 eV, where ε is 1.7 + 5.9i along a, 0.11 + 5.6i along b and −2.5 + 4.7i along c."]}, "run_times": {"this_property": ["r²SCAN single point with independent-particle optics (10 atoms, 336 k-points, 168-point k-mesh for the optics, 170 bands, k·p interpolation between the k-points): 3.8 min on 4 vCPUs (AMD EPYC)."]}}